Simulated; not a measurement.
{"formula": "Ni13As2", "space_group": "P-1", "property": "relaxed structure and formation energy", "method": {"name": "r²SCAN", "program": "dft", "known_error": "On magnetic metals in our tests, it missed measured formation enthalpies by 0.08 eV per atom and volumes by 2% on average. Its competing phases and elements may have used any of our builds. Put on one zero, their energies agreed within 0.13 meV per atom in nine of ten, but about one magnetic run in fifty ended in another state."}, "notes": ["A learned potential took the relaxation's first steps, and DFT finished it. No distortion of lower symmetry was looked for, except any that an order of spins or orbitals brings, so the crystal may be unstable against one.", "The hull is built from a list of measured and predicted phases of these elements, in the same method. Most of those were relaxed by a learned potential and then loosely by DFT, which in a few left the potential's cell as it was.", "In our tests the cohesive energies of 22 transition metals missed by 0.4 eV per atom on average, and a compound carries its elements' errors in proportion.", "The states at the Fermi level are averaged over about 0.1 eV.", "A label such as Ni1 counts that element's sites, in the structure's order.", "The formation energy is relative to ferromagnetic fcc Ni and black As (not its usual form).", "Our list of phases has no other structure of this formula, so none was compared.", "r²SCAN can give a metal moments that are too large, or that the real one lacks, and can choose the wrong order."], "values": {"formation_energy_eV_per_atom": -0.029, "energy_above_hull_meV_per_atom": 73, "cohesive_energy_eV_per_atom": 4.44, "band_gap_eV": 0.0, "states_at_fermi_level_per_eV_per_atom": 1.12, "unenhanced_sommerfeld_coefficient_mJ_per_K2_per_mol_of_atoms": 2.65, "density_g_per_cm3": 9.21, "volume_Å3_per_atom": 10.98, "magnetic_order": "ferromagnetic", "kind_of_order_is_decided_in_this_method": true, "net_moment_μB_per_formula_unit": 6.66, "dimensions_of_bonding": 3, "is_polar": false, "nearest_neighbours_Å": {"Ni–As": 2.38, "Ni–Ni": 2.43}, "neighbours": {"Ni1": "2 As at 2.40 Å and 10 Ni at 2.46 to 2.55 Å", "Ni2": "10 Ni at 2.43 to 2.55 Å and 2 As at 2.61 and 2.63 Å", "Ni3": "1 As at 2.40 Å and 11 Ni at 2.44 to 2.58 Å", "Ni4 and Ni7": "2 As at 2.38 to 2.52 Å and 10 Ni at 2.45 to 2.58 Å", "Ni5": "12 Ni at 2.44 to 2.53 Å [cuboctahedron]", "Ni6": "9 Ni at 2.43 to 2.58 Å and 3 As (1 at 2.51, 1 at 2.52 and 1 at 2.57 Å)", "As": "11 Ni at 2.38 to 2.63 Å"}, "lowest_mixture_of_other_formulas": [{"formula": "Ni", "share_of_atoms": 0.547}, {"formula": "Ni12As5", "space_group": "I4/m", "share_of_atoms": 0.453, "formation_energy_eV_per_atom": -0.224, "structure_is_by_analogy": true}], "energy_above_that_mixture_meV_per_atom": 73}, "structure": {"cell": {"a": 4.291, "b": 6.146, "c": 6.66, "alpha": 70.57, "beta": 83.71, "gamma": 88.85}, "sites": [["Ni", "1a", 0, 0, 0], ["Ni", "2i", 0.142, 0.2666, 0.1995], ["Ni", "2i", 0.2027, 0.4081, 0.8079], ["Ni", "2i", 0.2719, 0.5302, 0.3952], ["Ni", "2i", 0.3353, 0.667, 0.998], ["Ni", "2i", 0.376, 0.8053, 0.6007], ["Ni", "2i", 0.4652, 0.9342, 0.196], ["As", "2i", 0.0814, 0.1571, 0.6156]], "relaxed_in": "r²SCAN", "before_relaxation": {"source": "a calculated one from the Alexandria database", "space_group": "P-1", "cell": {"a": 4.345, "b": 6.202, "c": 6.711, "alpha": 70.33, "beta": 84.14, "gamma": 88.63}, "sites": [["Ni", "1a", 0, 0, 0], ["Ni", "2i", 0.1458, 0.2633, 0.2021], ["Ni", "2i", 0.201, 0.4075, 0.8082], ["Ni", "2i", 0.2731, 0.5296, 0.3965], ["Ni", "2i", 0.3315, 0.6661, 0.9981], ["Ni", "2i", 0.371, 0.8089, 0.5986], ["Ni", "2i", 0.4681, 0.932, 0.196], ["As", "2i", 0.0805, 0.1582, 0.6137]]}}, "notes_on_the_results": {"notes": ["Through their 1 to 3 As, Ni1 to Ni4, Ni6 and Ni7 each share edges with 0 to 5 Ni, and corners with 10 to 20 Ni (Ni–As–Ni 57 to 171°).", "The relaxed crystal is itself among the listed phases, one from Alexandria."]}, "run_times": {"relaxation_and_ground_state": ["The learned potential PET-OMat, first guess at the structure, which DFT may not use (15 atoms): 6 s on 4 vCPUs (AMD EPYC).", "r²SCAN single point (15 atoms, 54 k-points, spin-polarised): 83 s on 4 vCPUs (Intel Xeon).", "r²SCAN single point, 15 runs (15 atoms): from 19 s (300 k-points, light settings) to 2.1 min (300 k-points, spin-polarised, light settings) on 16 vCPUs, summing to 15 min.", "r²SCAN relaxation, 2 runs (15 atoms, 240 k-points): 24 s (6 steps) and 1.9 min (spin-polarised, 5 steps) on 16 vCPUs (Intel Xeon).", "r²SCAN single point with band energies, 3 runs (15 atoms, 560 k-points, spin-polarised): from 2.0 min (bands at 233 k-points) to 3.6 min (bands at 232 k-points) on 16 vCPUs (Intel Xeon), summing to 8.5 min.", "Together these used 7.0 vCPU-hours."]}}